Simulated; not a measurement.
{"material": "amorphous SiO₂/largely crystalline HfO₂ with an oxide layer of 75% Pr and 25% Gd", "family": "dipole layers between amorphous silica and largely crystalline hafnia", "design": {"dopant": "Pr", "codopant": "Gd", "share": 25}, "added_cations_1e14_per_cm2": {"Gd": 1.81, "Pr": 5.44}, "method": "Learned potentials made this structure. NEP89 quenched the two films, and PET-MAD relaxed them, and then, with every mass set to 25 u, melted the middle of the stack at 5000 K, held it at 3200 K for 4.5 ps, cooled it to 1400 K in 9 ps and then to 100 K, and relaxed it. r²SCAN in VASP at 420 eV (PAW, Γ point, dipole correction) then relaxed it for up to 12 steps, towards 0.12 eV/Å. Atoms tagged 0 stayed where the potentials put them, and those tagged 2 moved as one body. A threshold shift is the vacuum step of a blank, which is the same stack with a layer of HfO₂, less this stack's. The learned potential is poor for open 4f shells, so it melted Y in place of Gd, and only the DFT relaxation tells the two apart. There Gd is trivalent, with its 4f electrons held in the core, so their levels are left out of the gap. The learned potential is poor for open 4f shells, so it melted La in place of Pr, and only the DFT relaxation tells the two apart. There Pr is trivalent, with its 4f electrons held in the core, so their levels are left out of the gap. Our DFT code has no PAW file of Eu, Gd or Yb with 4f in the core, so VASP calculated these cells. The undoped ones are our DFT code's.", "check_against_measurements": "This method missed its check: for six elements, differences between mean shifts were 0.32 V off, where 0.25 was allowed and predicting no change gives 0.44. That supports a large change's direction, and not its size. The other quantities are unchecked. Measured with Gd alone, in other stacks: about −0.35 V from a cap of unknown dose, though +0.11 V without the gate's silicon overlayer (Caraveo-Frescas et al., Applied Physics Letters, 2012). No measured shift was compared for Pr.", "limits": "There is no silicon channel, gate metal or fixed charge, and the layer was put at the interface by hand. The potentials have no explicit long-range electrostatics. PET-MAD's energies favour large dipoles more than r²SCAN's do, so it probably exaggerates differences between layers. The slab's free faces can set its gap. The melt's height is fixed by an assumed volume for each oxide, which the added thickness mostly repeats.", "note": "This is one small glass. Its step scatters from glass to glass by 0.6 to 1.2 V, depending on the layer, so only the mean of many is a prediction. A state's shares are of its weight inside VASP's PAW spheres, and another division would give other shares.", "caution": "Some of these results are doubtful; see the notes after them.", "zero_of_the_shifts": "The blank only adds HfO₂ to HfO₂, which should shift nothing, yet its vacuum step lies 0.26 ± 0.05 V from that of the stack with no layer, for an unknown cause. So the zero of these shifts is unsure by about that much, and those from the blank were mostly more negative than the measured ones.", "threshold_shift_of_all_cells_V": {"mean": -0.551, "standard_error": 0.065, "cells": 128, "mean_from_the_stack_with_no_layer": -0.287}, "r2SCAN": {"vacuum_step_hafnia_less_silica_eV": -0.434, "slab_gap_eV": 3.902, "highest_filled_state_shares": {"O": 0.91, "Si": 0.0, "Hf": 0.07, "Pr": 0.01, "Gd": 0.01}, "lowest_empty_state_shares": {"O": 0.16, "Si": 0.0, "Hf": 0.74, "Pr": 0.08, "Gd": 0.02}, "threshold_shift_V": -1.206, "largest_force_left_eV_per_angstrom": 0.1, "dopants": {"Gd": {"effective_coordination_number": 4.84, "oxygen_bond_angstrom": 2.269, "share_of_its_oxygens_on_Si": 0.67, "share_of_its_oxygens_on_Hf": 0.22}, "Pr": {"effective_coordination_number": 5.79, "oxygen_bond_angstrom": 2.431, "share_of_its_oxygens_on_Si": 0.43, "share_of_its_oxygens_on_Hf": 0.61}}, "Si_O_Si_bridges": 41, "oxygens_on_one_Si": 15, "O_O_bonds": 0}, "HSE06_on_that_structure": {"slab_gap_eV": 4.979}, "structure_from_the_learned_potentials": {"cell_angstrom": [10.5, 10.5, 29.0], "elements": "O O Si O Si O Si O O O O Si O Si O O Si O O O O O O Si O O O O Si O O O Si Si Si O O Si O O Si O Si O O Si Si O O Si O Si Si O Si Si O O O O O O O O O O O Si O O Si Si O O Hf Hf O O O Hf Hf O O O O Hf Hf O Hf O Hf Hf O O O O O O O Hf Hf O O O O O O O O O Hf Hf O O O Hf Hf O O Hf O Hf O O O O Hf O Hf Hf O Hf Hf O O O O O Hf O Hf O O O Pr O Gd O O O Pr Pr O O Pr O O O Pr Pr Gd O O O", "tags": "00001100111011010101000000110000100001011011001110101111010001100100101011122122111212212221211121221111211112211212122221222111222112221212122111111111111111111111", "positions_angstrom": [[2.664, 7.051, 7.276], [5.564, 3.476, 7.747], [6.219, 0.589, 6.777], [2.446, 10.055, 8.687], [6.535, 6.233, 15.964], [6.527, 1.34, 10.544], [6.163, 3.412, 6.246], [1.375, 8.033, 5.243], [9.335, 8.333, 11.632], [5.117, 8.31, 11.621], [8.093, 9.931, 9.901], [8.824, 4.387, 7.065], [4.947, 5.758, 11.569], [9.056, 1.206, 16.446], [7.292, 1.156, 7.889], [0.502, 6.347, 11.754], [5.41, 6.345, 5.753], [4.05, 7.16, 9.587], [6.736, 7.254, 5.444], [0.149, 10.491, 9.648], [0.376, 8.959, 7.494], [8.032, 5.595, 7.744], [9.531, 3.603, 8.305], [0.558, 3.048, 8.327], [3.46, 4.846, 8.325], [6.916, 9.828, 6.042], [4.522, 3.497, 10.224], [6.404, 5.5, 17.386], [0.179, 8.973, 5.896], [4.008, 6.889, 5.059], [3.392, 2.081, 8.347], [5.607, 4.732, 5.429], [0.004, 1.208, 10.703], [7.649, 8.38, 6.235], [3.836, 6.4, 8.203], [9.908, 4.815, 5.924], [5.872, 1.86, 5.78], [8.556, 9.742, 11.463], [5.21, 6.528, 7.352], [1.049, 8.157, 9.984], [5.335, 4.12, 11.515], [7.77, 8.082, 7.845], [5.302, 7.087, 10.651], [9.34, 6.738, 9.604], [9.162, 8.438, 5.597], [3.307, 0.58, 7.725], [7.929, 6.805, 8.806], [9.603, 0.398, 11.981], [5.112, 7.032, 15.54], [0.934, 4.253, 5.818], [6.555, 5.182, 14.659], [4.21, 3.451, 8.611], [7.748, 0.996, 9.496], [9.384, 10.199, 15.878], [0.991, 9.394, 8.902], [6.313, 0.807, 12.095], [0.987, 2.714, 5.197], [9.044, 1.829, 10.039], [1.383, 4.032, 7.348], [1.86, 5.415, 5.185], [4.829, 0.07, 7.473], [0.906, 2.7, 9.886], [6.906, 4.063, 11.607], [2.594, 0.757, 6.27], [7.766, 3.491, 6.265], [7.49, 1.356, 16.654], [0.278, 0.039, 5.39], [2.464, 6.873, 5.656], [4.72, 0.549, 12.295], [0.528, 1.597, 7.578], [10.297, 7.372, 10.73], [1.073, 1.298, 6.049], [7.862, 7.25, 15.967], [1.635, 10.215, 16.64], [9.623, 8.134, 16.162], [2.361, 8.749, 23.52], [0.891, 8.752, 22.127], [3.119, 3.654, 18.695], [8.862, 8.76, 21.92], [2.363, 1.747, 23.52], [1.05, 7.171, 18.754], [0.187, 8.333, 14.441], [4.893, 6.835, 20.33], [1.215, 0.0, 23.941], [0.683, 3.862, 16.948], [2.362, 5.245, 23.518], [10.279, 3.498, 22.404], [10.192, 3.18, 20.18], [7.616, 5.251, 23.504], [3.66, 6.998, 23.89], [5.025, 7.0, 22.414], [3.952, 1.946, 19.686], [3.659, 10.498, 23.895], [4.89, 3.694, 20.341], [2.036, 9.0, 19.284], [10.496, 3.273, 12.997], [8.862, 1.75, 21.922], [2.854, 7.498, 13.413], [0.894, 5.248, 22.121], [5.023, 10.499, 22.417], [3.493, 5.292, 19.793], [7.472, 3.017, 19.368], [10.126, 0.009, 20.265], [10.21, 7.257, 20.257], [3.608, 8.753, 21.934], [10.001, 8.827, 18.144], [7.623, 10.469, 19.173], [1.446, 5.292, 19.545], [2.11, 2.334, 14.399], [6.137, 8.75, 22.121], [5.026, 3.498, 22.414], [1.096, 3.412, 18.757], [7.505, 7.448, 19.359], [6.14, 1.748, 22.128], [5.194, 10.414, 15.837], [10.281, 7.0, 22.403], [4.016, 8.607, 19.698], [8.912, 7.003, 23.872], [6.469, 10.497, 23.939], [7.614, 8.751, 23.506], [8.865, 5.251, 21.919], [6.117, 0.222, 17.654], [1.215, 3.5, 23.941], [8.911, 0.002, 23.883], [3.611, 1.746, 21.934], [4.636, 0.028, 20.27], [0.902, 10.459, 18.441], [10.075, 5.401, 14.516], [7.617, 1.748, 23.51], [10.277, 0.002, 22.407], [3.66, 3.495, 23.89], [8.753, 8.768, 19.817], [8.742, 1.705, 19.787], [6.14, 5.251, 22.12], [6.47, 3.503, 23.935], [1.218, 6.997, 23.936], [4.913, 1.65, 18.031], [8.91, 3.501, 23.875], [0.707, 3.758, 14.985], [3.611, 5.245, 21.934], [0.942, 6.63, 13.686], [0.893, 1.75, 22.125], [6.471, 7.001, 23.934], [9.694, 2.198, 15.307], [2.022, 3.273, 12.023], [2.943, 10.163, 14.089], [4.334, 5.855, 13.844], [4.425, 3.695, 12.817], [0.592, 6.939, 16.848], [1.986, 1.51, 19.178], [0.671, 0.366, 14.174], [4.447, 1.562, 14.491], [1.405, 1.053, 11.702], [2.201, 5.047, 14.162], [7.078, 5.247, 19.563], [6.682, 1.83, 13.301], [3.125, 6.912, 18.597], [7.22, 9.952, 12.339], [3.546, 8.819, 16.028], [8.145, 3.712, 13.482], [3.33, 9.368, 12.14], [6.702, 6.806, 9.877], [4.928, 9.059, 18.03], [9.872, 1.439, 17.911]]}, "structure_after_r2SCAN": {"cell_angstrom": [10.5, 10.5, 29.0], "elements": "O O Si O Si O Si O O O O Si O Si O O Si O O O O O O Si O O O O Si O O O Si Si Si O O Si O O Si O Si O O Si Si O O Si O Si Si O Si Si O O O O O O O O O O O Si O O Si Si O O Hf Hf O O O Hf Hf O O O O Hf Hf O Hf O Hf Hf O O O O O O O Hf Hf O O O O O O O O O Hf Hf O O O Hf Hf O O Hf O Hf O O O O Hf O Hf Hf O Hf Hf O O O O O Hf O Hf O O O Pr O Gd O O O Pr Pr O O Pr O O O Pr Pr Gd O O O", "tags": "00001100111011010101000000110000100001011011001110101111010001100100101011122122111212212221211121221111211112211212122221222111222112221212122111111111111111111111", "positions_angstrom": [[2.664, 7.051, 7.276], [5.564, 3.476, 7.747], [6.219, 0.589, 6.777], [2.446, 10.055, 8.687], [6.364, 6.432, 15.732], [6.484, 1.362, 10.502], [6.163, 3.412, 6.246], [1.375, 8.033, 5.243], [9.219, 8.322, 11.568], [4.993, 8.277, 11.691], [8.064, 9.961, 9.882], [8.824, 4.387, 7.065], [4.842, 5.761, 11.439], [8.709, 1.441, 16.139], [7.292, 1.156, 7.889], [0.492, 6.419, 11.74], [5.41, 6.345, 5.753], [4.04, 7.238, 9.538], [6.736, 7.254, 5.444], [0.135, 10.547, 9.613], [0.376, 8.959, 7.494], [8.032, 5.595, 7.744], [9.531, 3.603, 8.305], [0.558, 3.048, 8.327], [3.46, 4.846, 8.325], [6.916, 9.828, 6.042], [4.435, 3.457, 10.221], [6.242, 5.646, 17.12], [0.179, 8.973, 5.896], [4.008, 6.889, 5.059], [3.392, 2.081, 8.347], [5.607, 4.732, 5.429], [-0.03, 1.243, 10.693], [7.649, 8.38, 6.235], [3.836, 6.4, 8.203], [9.908, 4.815, 5.924], [5.872, 1.86, 5.78], [8.492, 9.759, 11.451], [5.21, 6.528, 7.352], [1.007, 8.216, 9.994], [5.247, 4.141, 11.47], [7.77, 8.082, 7.845], [5.262, 7.136, 10.635], [9.343, 6.723, 9.571], [9.162, 8.438, 5.597], [3.307, 0.58, 7.725], [7.913, 6.805, 8.809], [9.582, 0.385, 11.946], [4.92, 7.206, 15.38], [0.934, 4.253, 5.818], [6.41, 5.403, 14.415], [4.21, 3.451, 8.611], [7.728, 1.026, 9.491], [9.055, 10.444, 15.57], [0.97, 9.431, 8.898], [6.254, 0.874, 12.068], [0.987, 2.714, 5.197], [9.017, 1.862, 10.04], [1.383, 4.032, 7.348], [1.86, 5.415, 5.185], [4.829, 0.07, 7.473], [0.897, 2.73, 9.878], [6.815, 4.1, 11.465], [2.594, 0.757, 6.27], [7.766, 3.491, 6.265], [7.148, 1.61, 16.377], [0.278, 0.039, 5.39], [2.464, 6.873, 5.656], [4.657, 0.616, 12.214], [0.528, 1.597, 7.578], [10.255, 7.402, 10.708], [1.073, 1.298, 6.049], [7.652, 7.479, 15.701], [1.309, 10.396, 16.363], [9.353, 8.433, 15.829], [1.945, 9.014, 23.136], [0.475, 9.017, 21.743], [2.756, 3.908, 18.328], [8.446, 9.025, 21.536], [1.947, 2.012, 23.136], [0.716, 7.431, 18.373], [-0.063, 8.59, 14.134], [4.506, 7.09, 19.968], [0.8, 0.265, 23.557], [0.303, 4.109, 16.697], [1.946, 5.51, 23.134], [9.863, 3.763, 22.02], [9.783, 3.455, 19.825], [7.2, 5.515, 23.12], [3.244, 7.262, 23.506], [4.609, 7.264, 22.03], [3.609, 2.213, 19.272], [3.243, 10.763, 23.511], [4.523, 3.969, 19.959], [1.67, 9.236, 18.97], [10.358, 3.379, 12.81], [8.446, 2.014, 21.538], [2.659, 7.716, 13.457], [0.478, 5.512, 21.737], [4.607, 10.764, 22.033], [3.131, 5.553, 19.411], [7.052, 3.182, 19.019], [9.77, 0.254, 19.902], [9.868, 7.5, 19.887], [3.192, 9.018, 21.55], [9.696, 9.028, 17.798], [7.295, 10.678, 18.829], [1.111, 5.558, 19.18], [1.961, 2.523, 14.283], [5.721, 9.015, 21.737], [4.61, 3.763, 22.03], [0.741, 3.658, 18.47], [7.153, 7.672, 19.033], [5.724, 2.012, 21.744], [5.068, 10.471, 15.562], [9.865, 7.264, 22.019], [3.636, 8.866, 19.372], [8.496, 7.267, 23.488], [6.053, 10.762, 23.555], [7.198, 9.015, 23.122], [8.449, 5.516, 21.535], [5.78, 0.444, 17.373], [0.799, 3.764, 23.557], [8.495, 0.267, 23.499], [3.196, 2.011, 21.55], [4.272, 0.308, 19.895], [0.555, 10.704, 18.145], [9.858, 5.531, 14.292], [7.201, 2.013, 23.126], [9.861, 0.267, 22.023], [3.244, 3.76, 23.506], [8.402, 8.979, 19.449], [8.368, 1.936, 19.427], [5.724, 5.515, 21.736], [6.054, 3.768, 23.551], [0.802, 7.261, 23.552], [4.47, 1.848, 17.569], [8.494, 3.766, 23.491], [0.509, 3.911, 14.764], [3.195, 5.51, 21.55], [0.765, 6.815, 13.681], [0.477, 2.015, 21.741], [6.055, 7.266, 23.55], [9.414, 2.429, 15.041], [1.938, 3.387, 11.957], [2.788, 10.376, 13.945], [4.172, 6.038, 13.682], [4.308, 3.764, 12.768], [0.409, 7.246, 16.411], [1.642, 1.762, 18.837], [0.516, 0.558, 14.058], [4.286, 1.706, 14.358], [1.364, 1.113, 11.68], [2.02, 5.2, 14.047], [6.718, 5.446, 19.319], [6.58, 1.948, 13.232], [2.774, 7.191, 18.214], [7.158, 10.012, 12.32], [3.319, 8.95, 15.772], [8.009, 3.888, 13.375], [3.172, 9.513, 12.029], [6.685, 6.863, 9.884], [4.611, 9.291, 17.761], [9.534, 1.655, 17.596]]}, "notes_on_the_results": {"known_limit": "Where our DFT code holds a lanthanide's 4f shell in the core, it uses pslibrary's PAW files with an added f projector. That projector was set by agreement with VASP, so a repeat in VASP isn't wholly independent. "}, "run_times": ["melt and quench of 2 cells with the learned potential PET-MAD, 64 runs (164 atoms): 1,934 to 5,823 s each on 4 vCPUs (AMD EPYC, Intel Xeon).", "r²SCAN relaxation in VASP, 128 runs (164 atoms): 898 to 4,539 s each on 16 vCPUs (AMD EPYC, Intel Xeon).", "HSE06 single point in VASP, 4 runs (164 atoms): 1,324 to 2,390 s each on 16 vCPUs (AMD EPYC, Intel Xeon)."]}